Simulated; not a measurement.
{"material": "Pm-3m LaPb₃(100) on Pm-3m YZn(100)", "family": "joints between two conductors", "design": {"substrate": "YZn", "film": "LaPb3", "fit": 1}, "method": "One abrupt interface between two stoichiometric slabs in vacuum, at 0 K, with the film strained to the substrate. Each crystal was relaxed beforehand in r²SCAN+rVV10 in VASP. The learned potential PET-MAD ranked its faces and endings, and with D3 chose the arrangement, and but for a ferromagnet set the film's thinning and inner displacements and each slab's far face, which DFT holds as they are. r²SCAN+rVV10 in our DFT code (PAW, 480 eV, dipole correction) relaxed up to 6 Å on each side of the interface, and the same atoms of each slab alone, for up to three pairs of endings. The values are those of the pair with the highest work of separation less what its two cuts cost in the potential.", "check_against_measurements": {"summary": "The works were compared with published values for 30 pairs. The 6 pairs of solid elements, whose values rest on estimated surface energies, were 0.27 J/m² off (root mean square), but the 24 of a metal on a carbide, nitride or boride, mostly measured as liquid drops and then raised by 28% (the median by which the solid metals' calculated surface energies exceed their liquids' measured surface tensions), were 1.3 J/m² too high on average, and their differences hardly beat predicting none (1.15 against 1.26 J/m²). The work functions of 41 faces, nearly all of elements, were 0.31 eV off, and 0.11 eV too low on average. Works between other compounds, and the distance, are unchecked. About a fifth of the library was added after this comparison: most of its magnets, ordered alloys and semimetals, every crystal of over 24 atoms, and those with Pr, Nd or a noble gas.", "properties": {"work of separation": {"bar": "missed, with an error in a change of 1.18 J/m², against a bar of 0.45 and 1.44 for predicting no change", "least_change_taken_as_resolved": "1.45 J/m²"}, "contact potential": {"bar": "missed, with an error in a change of 0.41 eV, against a bar of 0.30 and 0.82 for predicting no change", "least_change_taken_as_resolved": "0.45 eV"}}}, "known_limit": "Where a line on other endings gives only their values, their warnings weren't printed. Such an ending may have a field, charge in its bands, next to no gap or rearranged atoms, as about half of those in a test of junctions did.", "warnings": ["Nothing tests whether the two crystals would react, or whether this interface could be grown. Other faces, endings or oxygen contents can give very different values."], "substrate": {"formula": "YZn", "space_group": "Pm-3m", "lattice_lengths_A": [3.553, 3.553, 3.553], "face": "(100)", "cells_in_the_ending": 1, "outer_planes_before_relaxing": "Y, Zn at 1.8 Å", "bare_work_function_eV": 3.18}, "film": {"formula": "LaPb3", "space_group": "Pm-3m", "lattice_lengths_A": [4.921, 4.921, 4.921], "face": "(100)", "cells_in_the_ending": 1, "outer_planes_before_relaxing": "Pb₂, LaPb at 2.5 Å", "bare_work_function_eV": 4.13}, "fit": "1 cell of LaPb₃(100) on 2 of YZn(100), with [001] along [011], in 25.2 Å² and 28 atoms; the film is strained by +2.1% and +2.1% in the plane and −2.8% along its normal", "values": {"work_of_separation_J_per_m2": 2.46, "shortest_distance_across_A": 3.25, "contact_potential_eV": 0.96}, "standard_errors": {}, "definitions": {"work_of_separation_J_per_m2": "The energy to part the interface into two relaxed slabs, with the film still strained.", "shortest_distance_across_A": "The shortest distance between an atom of the substrate and one of the film.", "contact_potential_eV": "The film's work function less the substrate's, on the bare faces that join."}, "search": ["the learned potential PET-MAD, with D3's dispersion, relaxed 32 placings of 4 pairs of endings, and has a work of separation of 2.52 J/m² for this one", "YZn ends, before relaxing and in one cell of its face, in Y, Zn at 1.8 Å", "LaPb₃ ends, before relaxing and in one cell of its face, in Pb₂, LaPb at 2.5 Å"], "other_endings": ["in the same DFT with LaPb₃ ending in LaPb, Pb₂ at 2.5 Å, which ranks 0.29 J/m² behind: contact potential +0.14 eV and work of separation 2.16 J/m²", "in the same DFT with YZn ending in Zn, Y at 1.8 Å and LaPb₃ ending in LaPb, Pb₂ at 2.5 Å, which ranks 0.38 J/m² behind: contact potential −1.02 eV and work of separation 2.07 J/m²"], "bonding": "shortest distance across 3.25 Å (Pb–Y, the film's atom first); contacts within 1.17 times their covalent radii and 0.7 Å of both atoms' shortest: Pb–Y 31.7 per nm² at 3.25–3.36 Å", "structure": {"cell_A": [[3.553, 3.553, 0.0], [-3.553, 3.553, 0.0], [0.0, 0.0, 40.32]], "symbols": "Zn Y Zn Y Zn Y Zn Y Zn Y Zn Y Zn Y Zn Y La Pb Pb Pb La Pb Pb Pb La Pb Pb Pb", "substrate_atoms": 16, "positions_from_the_learned_potential_A": [[-1.78, 5.33, 6.94], [-0.0, 7.1, 8.55], [-1.77, 5.33, 10.34], [0.0, 0.0, 12.1], [1.78, 1.78, 13.88], [-3.55, 3.56, 15.66], [1.78, 1.79, 17.37], [-0.01, 7.09, 19.23], [1.78, 5.33, 6.94], [-0.0, 3.55, 8.55], [-1.77, 1.78, 10.34], [0.0, 3.55, 12.1], [-1.78, 1.78, 13.88], [-0.01, 3.56, 15.62], [1.77, 5.31, 17.38], [-0.02, 3.54, 19.11], [3.48, 3.54, 33.12], [-0.07, 3.53, 33.38], [1.7, 1.76, 30.94], [1.72, 5.31, 30.94], [3.48, 3.53, 28.55], [-0.07, 3.53, 28.55], [1.71, 1.75, 26.16], [1.71, 5.31, 26.16], [3.49, 3.53, 23.76], [-0.06, 3.53, 23.84], [-1.79, 5.3, 21.37], [1.77, 5.31, 21.36]], "relaxed_positions_A": [[-1.78, 5.33, 6.94], [-0.0, 7.1, 8.55], [-1.77, 5.33, 10.34], [0.0, 0.0, 12.1], [1.78, 1.78, 13.88], [-3.55, 3.55, 15.64], [1.78, 1.78, 17.32], [-0.01, 7.1, 19.2], [1.78, 5.33, 6.94], [-0.0, 3.55, 8.55], [-1.77, 1.78, 10.34], [0.0, 3.55, 12.1], [-1.78, 1.78, 13.88], [-0.0, 3.55, 15.59], [1.77, 5.32, 17.32], [-0.01, 3.55, 19.05], [3.53, 3.55, 33.12], [-0.02, 3.55, 33.37], [1.75, 1.77, 30.93], [1.76, 5.33, 30.93], [3.53, 3.55, 28.55], [-0.02, 3.55, 28.55], [1.76, 1.77, 26.15], [1.76, 5.32, 26.15], [3.53, 3.55, 23.67], [-0.02, 3.55, 23.82], [-1.79, 5.32, 21.27], [1.77, 5.33, 21.27]], "largest_force_eV_per_A": 0.052}, "run_times": ["structure search with the learned potential PET-MAD and D3 (28 atoms): 78 s on 16 vCPUs (AMD EPYC).", "r²SCAN+rVV10 relaxation of a slab in our DFT code, 7 runs (12 to 28 atoms): 17 to 56 s each on 16 vCPUs (AMD EPYC, Intel Xeon).", "r²SCAN+rVV10 single point of a slab in our DFT code, 7 runs (12 to 28 atoms): 9 to 43 s each on 16 vCPUs (AMD EPYC, Intel Xeon)."]}